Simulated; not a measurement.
{"formula": "MgAu2F8", "space_group": "P2_1/c", "property": "point defect", "of": {"defect": "Li on Mg's site"}, "method": {"name": "HSE06 supercell at one k-point, with the atoms held where r²SCAN left them after a search in PBEsol, and corrected for its size", "program": "VASP 6.6.1, with our DFT code for the band gap and the permittivities, and pydefect 0.10.1 for the correction", "known_error": "Only two deep acceptors' levels were checked, which were 0.06 and 0.13 eV deeper than measured; it binds localised holes less deeply than our study in r²SCAN, by up to 2 eV in the widest gaps."}, "notes": ["Charges from +3 to −1 were calculated, in a supercell of 88 atoms whose images lie 11.1 Å apart. There, at one mean-value k-point, away from Γ, VASP relaxed 15 defect structures with PBEsol, and then, with r²SCAN, the best at each charge that the defect held. A relaxation stops, often at its first step in the second functional, once it is predicted to gain under 4 meV more in the first or 8 meV in the second, and that gain is counted. One that runs out of steps may have up to 50 meV left. The size correction (after Kumagai and Oba) uses a static permittivity of 3.8 to 4.9 by axis.", "The remaining notes are on the crystal's structure and ground state.", "In our tests on compounds of Rh, Ir, Pd, Pt or Au with oxygen or a halogen, the gap in r²SCAN was typically 30 to 50% narrower than HSE06's, which may itself be too wide.", "With spin–orbit coupling a gap in r²SCAN is usually too narrow, so it needn't be nearer the real one than the gap without."], "caution": "Some of these results are doubtful; see the notes after them.", "structure": {"cell": {"a": 5.494, "b": 5.543, "c": 10.694, "beta": 109.55}, "sites": [["Mg", "2a", 0, 0, 0], ["Au", "4e", 0.3715, 0.206, 0.3363], ["F", "4e", 0.0739, 0.0986, 0.19], ["F", "4e", 0.1671, 0.2109, 0.4553], ["F", "4e", 0.3251, 0.6866, 0.521], ["F", "4e", 0.4287, 0.6974, 0.2788]], "relaxed_in": "r²SCAN", "starting_structure": "a measured one from the Crystallography Open Database"}, "values": {"stable_charges": null, "transition_levels": null}, "ground_state": {"method": "r²SCAN", "program": "our DFT code", "energy_above_hull_meV_per_atom": 0, "magnetic_order": "none"}, "notes_on_the_results": {"notes": ["VASP then ran HSE06 on two of the defect's structures and on the perfect cell, with the atoms held. Those are the states that were stable in r²SCAN or might become so, and the hybrid hasn't tested any other charge. The valence-band top is the perfect cell's highest level, moved by r²SCAN's step from its k-point to the true top, and the gap of 4.2 eV is HSE06's by our DFT code. These values leave out spin–orbit coupling, which narrows the ground state's gap by 0.14 eV.", "Its levels in HSE06 aren't settled, since not every run finished soundly.", "Counting from the valence-band top, the study from r²SCAN's energies, in the same gap, has (0/−1) at 1.69 eV. That study's energy at a charge of 0 isn't plain r²SCAN's, whose self-interaction tends to spread a carrier. The trapped hole's energy is taken from its orbital, as calculated in the same structure without that carrier.", "These further numbers aren't settled. HSE06 has only a state at a charge of −1, and so no level.", "The remaining notes are on the crystal's structure and ground state.", "Learned potentials relaxed some other structures of this formula and put them higher, and DFT didn't calculate them, so one may still be lower."]}, "run_times": {"this_property": ["Our DFT code, r²SCAN single point (22 atoms, 36 k-points): 12 s on 4 vCPUs (AMD EPYC).", "Our DFT code, HSE06 single point with band energies (22 atoms, 36 k-points, bands at 4 k-points): 2.1 min on 16 vCPUs (AMD EPYC).", "Our DFT code, r²SCAN single point with band energies (22 atoms, 72 k-points, bands at 4 k-points): 19 s on 4 vCPUs (AMD EPYC).", "Our DFT code, r²SCAN DFPT Γ-point phonons, permittivity and Born charges with their ground state (22 atoms, 48 k-points, further k-points of its own for the field's response): 86 s on 16 vCPUs (AMD EPYC).", "pydefect, finite-size charge corrections, 24 runs: 2 to 4 s each on 4 vCPUs, summing to 58 s.", "Its runs, timed or not, include those on the perfect crystal, and the semilocal search for the defect's structures."]}}